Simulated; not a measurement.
{"material": "HfO2 with Se on 6.25% of the anion sites, stress-free", "wanted": "its permittivity, stiffness and piezoelectric constants", "series": ["Fluorite oxides with 4 Se on anion sites, in a cell of 32 formula units, stress-free: the host changes", "HfO2 with n Se on anion sites, in a cell of 32 formula units, stress-free: the number n changes"], "method": "Plane-wave PAW DFT in our DFT code, at 0 K, in a neutral periodic cell of 32 formula units, Hf32O60Se4, with a smooth cutoff centred at 570 eV (510 in HSE06). Structures were searched with the learned potential PET-MAD, and relaxed on the forces of r²SCAN+rVV10. Vacancies and guest anions are on the lowest sites that a search of each stress-free phase found. The search for the tetragonal phase leans against forms in which Hf and Zr lose their eighth bond, so such a form can lie lower. The cell's edges are relaxed and its angles held, but for the monoclinic one. Values in r²SCAN, PBEsol, LDA and HSE06 are each relaxed again in that functional, on its own lattice. Gaps are between the last filled and the first empty level on four k-points that include Γ, after a search for lower electronic states. Optical permittivities and Born charges are by perturbation theory, on k-points that our DFT code refines. The ions' harmonic response, the stiffness and the Berry phases are by finite differences on the k-point (¼, ¼, ¼), and in HSE06 on those four points.", "definitions": "Permittivities are relative and at fixed strain, stiffnesses are at fixed field, and piezoelectric constants are the proper ones. All are those of one domain, with no part from moving walls, hopping defects or a change of phase. Axes 1, 2 and 3 are x, y and z, which lie along or near each cell's a, b and c. In the polar phase a is the long axis, and c points along the polarisation as counted from the fluorite structure. The tetragonal phase has a cell like the fluorite's, and its fourfold axis is that of its largest shift, which is usually a. d33f is along c, with the plane across it clamped. A mean is a third of the trace. The effective polar frequency is that at which one vibration with all the Born charges' strength would give the ions' part of the permittivity. The shifts are means along axis 3, for a field or a strain along it, and linearity is tested only there. Coordinations are Hoppe's effective ones.", "known_errors": ["Mean errors of r²SCAN+rVV10 against measurements at room temperature, with marks that were set beforehand: monoclinic and polar fluorites' static permittivity, 17% on 4 values (mark 25%); bulk yttria-stabilised zirconia's static permittivity, 21% on 4 values (mark 20%) and 44% on 1 change with doping, which misses; doped tetragonal and cubic films' static permittivity, 41% on 6 values (mark 25%), which misses; yttria-stabilised zirconia's optical permittivity, 9% on 1 value (mark 10%).", "For HfO2 and its alloys alone, the sizes were off by these amounts: static permittivity −31 to +145% (8 values).", "For ZrO2 and its alloys alone, the sizes were off by these amounts: static permittivity −11 to +27% (6 values); optical permittivity +9% (1 value).", "Laboratories differ by up to about half on these permittivities. Stiffnesses, piezoelectric constants, strained films and uncompensated vacancies weren't checked against measurements.", "Against denser k-meshes, in one or two doped cells, the semilocal permittivities, stiffnesses and e33 moved by 0.2% at most, and the shears' e by under 2%, but the one k-point splits tetragonal HfO2's two equal principal values by up to 6%.", "In 16 polar cells VASP, along our DFT code's patterns of shifts, differed on average by 2.9% in the ions' part of ε33, 3.7% in e33 and 0.6% in C33.", "In 3 doped hafnias, the standard deviation between two or three quasi-random arrangements was 0 to 2% in the monoclinic phase's mean static permittivity, 1 to 5% in the polar one's, 18 to 39% in the tetragonal one's and 7 to 43% in e33.", "In 5 doped zirconias, the standard deviation between two or three quasi-random arrangements was 0 to 1% in the monoclinic phase's mean static permittivity, 1 to 10% in the polar one's, 2 to 7% in the tetragonal one's and 3 to 32% in e33."], "phases": {"polar orthorhombic (Pca2₁)": {"mean_static_permittivity": {"r²SCAN+rVV10": 24.4, "r²SCAN": 25.1, "PBEsol": 25.7, "HSE06": 24.0}, "static_permittivity_11_22_33": {"r²SCAN+rVV10": [23.6, 24.1, 25.3], "r²SCAN": [24.2, 25.0, 26.0], "PBEsol": [25.1, 25.9, 26.2], "HSE06": [23.0, 23.9, 25.2]}, "mean_optical_permittivity": {"r²SCAN+rVV10": 5.31, "r²SCAN": 5.28, "PBEsol": 5.82, "HSE06": 4.94}, "e33_C_per_m2": {"r²SCAN+rVV10": -1.55, "r²SCAN": -1.42, "PBEsol": -1.51, "HSE06": -1.45}, "e31_C_per_m2": {"r²SCAN+rVV10": -1.12, "r²SCAN": -1.24, "PBEsol": -1.05, "HSE06": -1.22}, "e32_C_per_m2": {"r²SCAN+rVV10": -0.66, "r²SCAN": -0.74, "PBEsol": -0.53, "HSE06": -0.76}, "e15_C_per_m2": {"r²SCAN+rVV10": -0.09, "r²SCAN": -0.13, "PBEsol": -0.09, "HSE06": -0.14}, "e24_C_per_m2": {"r²SCAN+rVV10": 0.44, "r²SCAN": 0.45, "PBEsol": 0.45, "HSE06": 0.39}, "d33_pm_per_V": {"r²SCAN+rVV10": -4.6, "r²SCAN": -3.9, "PBEsol": -4.9, "HSE06": -3.9}, "d31_pm_per_V": {"r²SCAN+rVV10": -2.8, "r²SCAN": -3.2, "PBEsol": -3.1, "HSE06": -3.1}, "d32_pm_per_V": {"r²SCAN+rVV10": 1.6, "r²SCAN": 1.1, "PBEsol": 2.5, "HSE06": 0.9}, "d15_pm_per_V": {"r²SCAN+rVV10": -0.9, "r²SCAN": -1.4, "PBEsol": -1.1, "HSE06": -1.6}, "d24_pm_per_V": {"r²SCAN+rVV10": 6.0, "r²SCAN": 6.3, "PBEsol": 6.5, "HSE06": 5.4}, "d33f_pm_per_V": {"r²SCAN+rVV10": -4.84, "r²SCAN": -4.45, "PBEsol": -4.95, "HSE06": -4.51}, "C11_C22_C33_GPa": {"r²SCAN+rVV10": [348, 314, 323], "r²SCAN": [336, 311, 322], "PBEsol": [328, 295, 308], "HSE06": [333, 316, 325]}, "C23_C13_C12_GPa": {"r²SCAN+rVV10": [134, 110, 189], "r²SCAN": [129, 104, 176], "PBEsol": [130, 109, 183], "HSE06": [126, 101, 169]}, "C44_C55_C66_GPa": {"r²SCAN+rVV10": [74, 88, 107], "r²SCAN": [71, 83, 104], "PBEsol": [68, 81, 100], "HSE06": [73, 82, 103]}, "Hill_bulk_and_shear_moduli_GPa": {"r²SCAN+rVV10": [205, 88], "r²SCAN": [198, 87], "PBEsol": [197, 82], "HSE06": [196, 89]}, "gap_eV": {"r²SCAN+rVV10": 2.65, "r²SCAN": 2.67, "PBEsol": 2.21, "HSE06": 3.38}, "lattice_constants_A": {"r²SCAN+rVV10": [5.297, 5.121, 5.108], "r²SCAN": [5.312, 5.135, 5.128], "PBEsol": [5.291, 5.121, 5.104], "HSE06": [5.311, 5.138, 5.129]}, "no_value": {"LDA": "It distorted past our own limits for counting it as that phase, or changed its variant. It ended 0.31 Å rms from the pure polar phase, with 6 atoms over 0.7 Å from its sites, and 19% of the way to the antipolar phase."}, "what_explains_them_in_r²SCAN+rVV10": {"volume_per_cation_site_A3": 34.64, "density_g_per_cm3": 10.467, "by_element": {"Hf": {"coordination": 6.4, "bond_A": 2.142, "bader_charge_e": 2.68, "mean_born_charge_e": 5.21, "shift_against_O_pm_per_MV_per_cm": 0.82, "shift_against_O_pm_per_percent_of_strain": -0.94}, "O": {"coordination": 3.4, "bond_A": 2.138, "bader_charge_e": -1.36, "mean_born_charge_e": -2.66}, "Se": {"coordination": 3.9, "bond_A": 2.656, "bader_charge_e": -1.06, "mean_born_charge_e": -1.78, "shift_against_O_pm_per_MV_per_cm": -0.31, "shift_against_O_pm_per_percent_of_strain": 0.78}}, "largest_shear_stress_that_the_held_shape_leaves_GPa": 0.9, "anions'_mean_polar_shift_A": 0.293, "vacancies'_and_guest_anions'_sites": [{"what": "Se", "bonded_sites": ["Hf", "Hf", "Hf"]}, {"what": "Se", "bonded_sites": ["Hf", "Hf", "Hf"]}, {"what": "Se", "bonded_sites": ["Hf", "Hf", "Hf"]}, {"what": "Se", "bonded_sites": ["Hf", "Hf", "Hf"]}], "effective_polar_frequency_per_cm": 280, "ions'_part_of_the_permittivity_33": {"linear": 20.1, "between fields of ±1 MV/cm": 20.1}, "with_the_ions_clamped": {"e33_C_per_m2": 0.41, "C33_GPa": 403}, "ions'_part_of_e33_C_per_m2": {"linear": -1.96, "between strains of ±0.5%": -1.96}}}, "tetragonal (P4₂/nmc)": {"not_found": "It distorted past our own limits for counting it as that phase. It ended 0.44 Å rms from the pure tetragonal phase, with 11 atoms over 0.7 Å from its sites, and 12% of the way to the antipolar phase."}, "monoclinic (P2₁/c)": {"mean_static_permittivity": {"r²SCAN+rVV10": 20.2, "r²SCAN": 20.7, "PBEsol": 21.3, "LDA": 20.4, "HSE06": 19.9}, "static_permittivity's_principal_values": {"r²SCAN+rVV10": [16.9, 20.9, 22.7], "r²SCAN": [17.5, 21.3, 23.3], "PBEsol": [17.9, 22.0, 24.0], "LDA": [17.0, 21.1, 23.0], "HSE06": [17.1, 20.4, 22.2]}, "mean_optical_permittivity": {"r²SCAN+rVV10": 5.07, "r²SCAN": 5.02, "PBEsol": 5.53, "LDA": 5.59, "HSE06": 4.7}, "Hill_bulk_and_shear_moduli_GPa": {"r²SCAN+rVV10": [167, 84]}, "gap_eV": {"r²SCAN+rVV10": 3.42, "r²SCAN": 3.46, "PBEsol": 2.92, "LDA": 2.82, "HSE06": 4.22}, "lattice_constants_A": {"r²SCAN+rVV10": [5.29, 5.244, 5.233], "r²SCAN": [5.325, 5.264, 5.239], "PBEsol": [5.287, 5.246, 5.229], "LDA": [5.228, 5.198, 5.188], "HSE06": [5.328, 5.275, 5.239]}, "what_explains_them_in_r²SCAN+rVV10": {"angles_deg": [90.0, 90.0, 97.9], "volume_per_cation_site_A3": 35.94, "density_g_per_cm3": 10.089, "by_element": {"Hf": {"coordination": 6.1, "bond_A": 2.128, "bader_charge_e": 2.68, "mean_born_charge_e": 5.2, "shift_against_O_pm_per_MV_per_cm": 0.59}, "O": {"coordination": 3.3, "bond_A": 2.13, "bader_charge_e": -1.36, "mean_born_charge_e": -2.65}, "Se": {"coordination": 4.2, "bond_A": 2.69, "bader_charge_e": -1.12, "mean_born_charge_e": -1.85, "shift_against_O_pm_per_MV_per_cm": 0.17}}, "largest_shear_stress_that_the_held_shape_leaves_GPa": 4.9, "vacancies'_and_guest_anions'_sites": [{"what": "Se", "bonded_sites": ["Hf", "Hf", "Hf"]}, {"what": "Se", "bonded_sites": ["Hf", "Hf", "Hf"]}, {"what": "Se", "bonded_sites": ["Hf", "Hf", "Hf"]}, {"what": "Se", "bonded_sites": ["Hf", "Hf", "Hf"]}], "effective_polar_frequency_per_cm": 311, "ions'_part_of_the_permittivity_33": {"linear": 15.3, "between fields of ±1 MV/cm": 15.3}}}}, "changes": {"from": "HfO2, stress-free", "the polar phase's mean static permittivity": {"r²SCAN+rVV10": 3.5, "r²SCAN": 3.5, "PBEsol": 3.4, "HSE06": 3.2, "methods_agree_on_the_sign": "yes"}, "the polar phase's e33, in C/m²": {"r²SCAN+rVV10": -0.15, "r²SCAN": -0.15, "PBEsol": -0.17, "HSE06": -0.15, "methods_agree_on_the_sign": "yes"}, "the polar phase's d33 with its plane clamped, in pm/V": {"r²SCAN+rVV10": -1.42, "r²SCAN": -1.35, "PBEsol": -1.53, "HSE06": -1.4, "methods_agree_on_the_sign": "yes"}, "the monoclinic phase's mean static permittivity": {"r²SCAN+rVV10": 2.9, "r²SCAN": 3.1, "PBEsol": 3.1, "LDA": 2.9, "HSE06": 2.9, "methods_agree_on_the_sign": "yes"}}, "r²SCAN+rVV10_structure_of_the_polar_phase": {"cell_A": [[10.594, 0.0, 0.0], [0.0, 10.243, 0.0], [0.0, 0.0, 10.216]], "fractional_positions": {"Hf": "0.9828 0.9959 0.0042; 0.0067 0.9759 0.5177; 0.0188 0.7608 0.7630; 0.0189 0.7542 0.2500; 0.9882 0.4953 0.9872; 0.9950 0.4960 0.4977; 0.0198 0.2560 0.7432; 0.0295 0.2953 0.2387; 0.7682 0.9976 0.7807; 0.7540 0.9330 0.2658; 0.7311 0.7555 0.0063; 0.7403 0.7616 0.5324; 0.7713 0.4948 0.7569; 0.7664 0.5045 0.2257; 0.7293 0.2604 0.9978; 0.7439 0.3223 0.4895; 0.4817 0.9935 0.9941; 0.4751 0.9514 0.4962; 0.5183 0.7563 0.7600; 0.5051 0.7532 0.2270; 0.4821 0.4954 0.9957; 0.4886 0.4964 0.4997; 0.5136 0.2684 0.7621; 0.4603 0.2267 0.2202; 0.2684 0.9936 0.7487; 0.2585 0.9851 0.2536; 0.2335 0.7613 0.9987; 0.2336 0.7500 0.5053; 0.2651 0.4925 0.7435; 0.2742 0.4995 0.2503; 0.2310 0.2637 0.9901; 0.2468 0.2540 0.4979", "O": "0.8757 0.8481 0.8873; 0.8843 0.8515 0.6420; 0.8727 0.8227 0.3905; 0.8743 0.8456 0.1293; 0.9421 0.5858 0.8089; 0.8202 0.5870 0.5665; 0.9369 0.5869 0.3056; 0.8155 0.5812 0.0326; 0.8695 0.3501 0.8701; 0.8911 0.3648 0.6232; 0.8915 0.3639 0.3695; 0.8884 0.3672 0.1172; 0.9480 0.0810 0.7964; 0.8078 0.0776 0.9962; 0.6198 0.8958 0.8838; 0.6241 0.8935 0.6400; 0.6122 0.8542 0.3847; 0.6190 0.9077 0.1265; 0.6912 0.6682 0.8083; 0.5677 0.6627 0.5722; 0.6957 0.6897 0.2253; 0.5486 0.6787 0.0325; 0.6210 0.4020 0.8770; 0.6325 0.4113 0.6345; 0.6505 0.4613 0.3838; 0.6210 0.4188 0.1191; 0.6783 0.1703 0.8061; 0.5474 0.1771 0.0331; 0.3684 0.8608 0.8752; 0.3781 0.8391 0.6296; 0.3617 0.8391 0.3729; 0.3745 0.8644 0.1204; 0.4312 0.5875 0.8107; 0.3169 0.5840 0.5608; 0.4411 0.5933 0.3174; 0.3224 0.6037 0.0788; 0.3667 0.3624 0.8728; 0.3795 0.3641 0.6297; 0.3753 0.3632 0.3649; 0.3691 0.3662 0.1136; 0.4315 0.0912 0.8132; 0.3071 0.0666 0.5601; 0.4360 0.0510 0.3035; 0.3240 0.1085 0.0850; 0.1204 0.9010 0.8813; 0.1365 0.8828 0.6373; 0.1251 0.8832 0.3853; 0.1353 0.8882 0.1258; 0.1865 0.6618 0.8224; 0.0686 0.6599 0.5737; 0.1813 0.6576 0.3210; 0.0647 0.6629 0.0640; 0.1192 0.3955 0.8658; 0.1360 0.3898 0.6176; 0.1326 0.4028 0.3734; 0.1369 0.4086 0.1162; 0.1913 0.1649 0.8101; 0.0763 0.1549 0.5640; 0.2090 0.1735 0.3123; 0.0678 0.1752 0.0449", "Se": "0.7921 0.0795 0.5317; 0.9626 0.0642 0.2734; 0.5345 0.1900 0.5180; 0.6975 0.1871 0.2580"}}, "run_times": ["one phase's search with PET-MAD, and its r²SCAN+rVV10 relaxations in our DFT code, 6 runs (96 atoms): 1,127 to 8,532 s each on 8 vCPUs (Intel Xeon).", "r²SCAN+rVV10 relaxations and responses to fields and strains, for 2 phases, in our DFT code (96 atoms): 3,846 s on 16 vCPUs (Intel Xeon).", "the phases relaxed again in r²SCAN, in our DFT code, with steps from PET-MAD (96 atoms): 643 s on 8 vCPUs (Intel Xeon).", "r²SCAN relaxations and responses to fields and strains, for 2 phases, in our DFT code (96 atoms): 7,321 s on 16 vCPUs (Intel Xeon).", "the phases relaxed again in PBEsol, in our DFT code, with steps from PET-MAD (96 atoms): 100 s on 8 vCPUs (Intel Xeon).", "PBEsol relaxations and responses to fields and strains, for 2 phases, in our DFT code (96 atoms): 1,527 s on 16 vCPUs (AMD EPYC).", "the phases relaxed again in LDA, in our DFT code, with steps from PET-MAD (96 atoms): 162 s on 8 vCPUs (Intel Xeon).", "LDA relaxations and responses to fields and strains, for 1 phase, in our DFT code (96 atoms): 601 s on 16 vCPUs (Intel Xeon).", "HSE06 relaxations and responses to fields and strains, for 2 phases, in our DFT code (96 atoms): 481 s on one H100."]}